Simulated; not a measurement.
{"formula": "Ga2AlSb3", "space_group": "I-4m2", "property": "point defect", "of": {"defect": "Mg on Ga's site"}, "method": {"name": "HSE06 supercell at one k-point, with the atoms held where r²SCAN+rVV10 left them after a search in PBEsol, and corrected for its size", "program": "VASP 6.6.1, with our DFT code for the band gap and the permittivities, and pydefect 0.10.1 for the correction", "known_error": "Only two deep acceptors' levels were checked, which were 0.06 and 0.13 eV deeper than measured."}, "notes": ["Charges from +1 to −1 were calculated, in a supercell of 54 atoms whose images lie 13.0 Å apart. There, at one mean-value k-point, away from Γ, VASP relaxed eight defect structures with PBEsol, and then, with r²SCAN+rVV10, the best at each charge that the defect held. A relaxation stops, often at its first step in the second functional, once it is predicted to gain under 4 meV more in the first or 8 meV in the second, and that gain is counted. One that runs out of steps may have up to 50 meV left. The size correction (after Kumagai and Oba) uses a static permittivity of 14.3 to 14.4 by axis.", "Only the nearest neighbours are listed, so longer bonds may be left out.", "A shallow level's depth isn't the hybrid's own, since the model takes its mass and permittivity from the study in r²SCAN.", "The remaining notes are on the crystal's structure and ground state.", "Without spin–orbit coupling, a narrow gap in r²SCAN+rVV10 of a compound of Sb, Te, Hg or Tl can be too wide as well as too narrow.", "With spin–orbit coupling a gap in r²SCAN+rVV10 is usually too narrow, so it needn't be nearer the real one than the gap without."], "caution": "Some of these results are doubtful; see the notes after them.", "values": {"host_band_gap_eV": 1.18, "stable_charges": [0, -1], "transition_levels": [{"charges": "0/-1", "above_valence_band_eV": 0.02, "below_conduction_band_eV": 1.16, "kind": "shallow acceptor"}]}, "structure": {"cell": {"a": 4.329, "c": 18.37}, "sites": [["Ga", "4e", 0, 0, 0.3328], ["Al", "2a", 0, 0, 0], ["Sb", "2c", 0, 0.5, 0.25], ["Sb", "4f", 0, 0.5, 0.584]], "relaxed_in": "r²SCAN+rVV10", "starting_structure": "a guess, made by putting other elements into another crystal's structure, and relaxing or resizing it with learned potentials"}, "ground_state": {"method": "r²SCAN+rVV10", "program": "our DFT code", "energy_above_hull_meV_per_atom": 3, "magnetic_order": "none"}, "notes_on_the_results": {"notes": ["VASP then ran HSE06 on two of the defect's structures and on the perfect cell, with the atoms held. Those are the states that were stable in r²SCAN or might become so, and the hybrid hasn't tested any other charge. The valence-band top is the perfect cell's highest level, moved by r²SCAN's step from its k-point to the true top, and the gap of 1.2 eV is HSE06's by our DFT code. These values leave out spin–orbit coupling, which narrows the ground state's gap by 0.21 eV.", "As the Fermi level rises through the gap, the defect's charge goes from 0 to −1. (0/−1) is shallow: no deeper state of its hole was found, and a hydrogen-like model with a calculated band mass of 0.27 free-electron masses binds it by roughly 0.018 eV. No positive state was found to be stable in the gap.", "Counting from the valence-band top, the study from r²SCAN+rVV10's energies, in the same gap, has (0/−1) shallow, about 0.018 eV from the valence-band top by a hydrogen-like model.", "At a charge of −1, it has 4 Sb at 2.71 Å, where Ga had 4 Sb at 2.65 Å.", "In HSE06 some of the charge is in a band at a charge of 0, so that state is left out.", "These further numbers aren't settled. A state at a charge of 0 isn't counted, since some of the charge is in a band. If it is counted, then by HSE06's own states, at 0 and −1, (0/−1) lies 0.15 eV above the valence-band top. The energy of so spread a hole depends on the cell. At its one k-point, the perfect crystal's highest filled level lies 0.13 eV below the valence-band top, and the hole gains up to 0.08 eV by exchange with itself."]}, "run_times": {"this_property": ["Our DFT code, r²SCAN single point, 2 runs (6 atoms): 6 s (64 k-points) and 9 s (243 k-points) on 4 vCPUs (AMD EPYC).", "Our DFT code, r²SCAN single point with band energies, 3 runs (6 atoms, 147 k-points): from 7 s (bands at 4 k-points) to 14 s (bands at 92 k-points) on 4 vCPUs (AMD EPYC), summing to 29 s.", "Our DFT code, HSE06 single point with band energies (6 atoms, 147 k-points, bands at 3 k-points): 72 s on 16 vCPUs (AMD EPYC).", "Our DFT code, r²SCAN DFPT Γ-point phonons, permittivity and Born charges with their ground state (6 atoms, 147 k-points, 1,176-point k-mesh for the density and further k-points of its own for the field's response): 53 s on 16 vCPUs (AMD EPYC).", "pydefect, finite-size charge corrections, 8 runs: 2 s each on 4 vCPUs, summing to 16 s.", "Its runs, timed or not, include those on the perfect crystal, and the semilocal search for the defect's structures."]}}